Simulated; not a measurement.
{"formula": "Y3Cu3Sb4", "space_group": "I-43d", "property": "self-trapping of a carrier as a small polaron", "of": {"carrier": "hole"}, "method": {"name": "r²SCAN supercell at one k-point, searched from several distortions in PBEsol, with the carrier's self-interaction avoided by taking its energy from an orbital of the distorted, neutral cell and its forces from a run with a twentieth of it", "program": "VASP 6.6.1, with our DFT code for the permittivities", "known_error": "In 34 cases in oxides and halides, of which only three were free holes, it agreed with measurement on whether a carrier traps itself."}, "notes": ["A starting distortion around a single atom was calculated for Sb, Y and Cu.", "The values leave out spin–orbit coupling."], "caution": "The crystal's structure or ground state is in some doubt; see the notes after the results.", "values": {"trapping_energy_eV": 0.0}, "structure": {"cell": {"a": 9.569}, "sites": [["Y", "12a", 0.375, 0, 0.25], ["Cu", "12b", 0.875, 0, 0.25], ["Sb", "16c", 0.0782, 0.0782, 0.0782]], "relaxed_in": "r²SCAN", "starting_structure": "a calculated one from the Materials Project"}, "ground_state": {"method": "r²SCAN", "program": "our DFT code", "energy_above_hull_meV_per_atom": 8, "magnetic_order": "none"}, "notes_on_the_results": {"notes": ["The supercell has 60 atoms, and its images lie 9.6 Å apart. In that cell, at one mean-value k-point, away from Γ, VASP relaxed three starting distortions with PBEsol, in which none bound the hole, and then the likeliest of them with r²SCAN. In r²SCAN, at that k-point, the undistorted cell's highest filled orbital is 45% on Sb, 31% on Y and 25% on Cu, counting only what lies within spheres about the atoms.", "No self-trapped hole was found. From the likeliest starting structure it spread too far to count as localised in both functionals, even when the forces that it exerts on the atoms were artificially increased. So the trapping energy is given as 0. A large polaron, wider than the cell, isn't ruled out.", "The remaining notes are on the crystal's structure and ground state.", "In r²SCAN, a gap as narrow as this crystal's is often half the real one, or less."]}, "run_times": {"this_property": ["Our DFT code, r²SCAN single point (20 atoms, 3×3×3 k-mesh): 8 s on 4 vCPUs (Intel Xeon 6975P-C).", "Our DFT code, r²SCAN DFPT permittivity and Born charges with their ground state (20 atoms, 3×3×3 k-mesh): 4.9 min on 16 vCPUs (AMD EPYC).", "Our DFT code, r²SCAN DFPT Γ-point phonons with their ground state (20 atoms, 3×3×3 k-mesh): 21 min on 16 vCPUs (AMD EPYC)."]}}